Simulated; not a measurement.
{"formula": "Mo5Si3", "space_group": "I4/mcm", "property": "lattice thermal conductivity", "of": {"temperature_K": 600}, "method": {"name": "the phonons' Boltzmann equation with three-phonon, four-phonon and isotope scattering but none by electrons, and wave-like tunnelling between branches, on forces from r²SCAN", "program": "The DFT code, phono3py 4.13 and FourPhonon 1.3, with our own scripts for the force constants", "known_error": "In our test on six metals, against the lattice's part in published calculations that have the electrons' scattering, three came within 15% and three were about 2 to 4 times too high, and four carbides and nitrides that we checked for their high values were 4 to 9 times too high."}, "notes": ["The conductivity is a mean over directions, for the perfect lattice as it is at 0 K, whether or not that survives to this temperature.", "The force constants were fitted to the forces in 68 randomly displaced supercells, without the long-range forces of Born charges, which need a gap.", "In r²SCAN the crystal has no gap, or one of under 0.1 eV. Heat that electrons carry, which is most of a good metal's, is left out, and so is their scattering of phonons. In our test, InAs, InSb and black phosphorus, whose calculated gaps are under 0.1 eV, came within 13% of their measured conductivities. Cu, TiC and θ-TaN came within 15% of the lattice's part in published calculations that have that scattering, but W was 4 times as high. Al was about 2 to 3.5 times as high as published even without it.", "The strongest bonds set the cubic forces' share, which says little of a loosely held atom.", "The carriers' medians are weighted by the heat that each mode carries, and that of the free path needn't be the product of the other two. These medians follow whichever modes still carry the heat, so more scattering can raise them.", "Branches are counted from the lowest at each wavevector.", "The phonons' mesh has 450 wavevectors, and a listed mode's share of the heat is that of all its equivalent wavevectors together. The modes nearest Γ also stand for the longer waves that the mesh misses, so their shares, and those of the lowest frequencies, depend on the mesh.", "Tunnelling between branches is in the conductivity, and is left out of the shares of the heat and of the medians. Tunnelling isn't calculated again for any figure in grains, with one isotope or without four-phonon scattering.", "The grains' walls are taken to scatter every phonon.", "The heat capacity and the diffusivity too are the vibrations' alone.", "The supercells' electrons are smeared by 0.2 eV, which weakens any anomaly that comes from the Fermi surface.", "Wavevectors q are in the reciprocal axes of the conventional cell."], "caution": "Some of these results are doubtful; see the notes after them.", "values": {"conductivity_W_per_m_K": 7.6, "conductivity_by_axis_W_per_m_K": {"a": 7.0, "b": 7.0, "c": 8.8}, "isotopically_pure_conductivity_W_per_m_K": 8.0, "conductivity_in_100_nm_grains_W_per_m_K": 5.5, "lattice_thermal_diffusivity_mm2_per_s": 2.7, "isochoric_heat_capacity_MJ_per_m3_K": 2.82, "heat_carriers": {"median_free_path_nm": 32, "median_speed_km_per_s": 3.6, "median_lifetime_ps": 8.1, "percent_of_heat_capacity_that_carries_half_the_heat": 1.1}, "frequency_below_which_heat_is_carried_cm-1": {"50%": 86, "90%": 217}, "percent_of_heat_by_frequency_cm-1": {"0 to 50": 13, "50 to 100": 43, "100 to 150": 25, "150 to 200": 7, "200 to 250": 4, "250 to 300": 1, "300 to 350": 3, "over 350": 4}, "percent_of_heat_by_branch": {"1": 20, "2": 19, "3": 30, "4": 4, "5": 3, "6": 1, "7 to 48": 23}, "modes_that_carry_the_most_heat": [{"branch": 3, "at": "q = (1/5, 0, 1/9)", "equivalent_wavevectors": 8, "frequency_cm-1": 71, "speed_km_per_s": 6.6, "lifetime_ps": 18, "percent_of_heat": 5.8}, {"branch": 3, "at": "q = (1/5, 0, 0)", "equivalent_wavevectors": 4, "frequency_cm-1": 51, "speed_km_per_s": 7.1, "lifetime_ps": 22, "percent_of_heat": 4.6}, {"branch": 3, "at": "q = (1/5, 1/5, 1/9)", "equivalent_wavevectors": 8, "frequency_cm-1": 86, "speed_km_per_s": 6.4, "lifetime_ps": 12, "percent_of_heat": 3.2}, {"branch": 3, "at": "q = (0, 0, 1/9)", "equivalent_wavevectors": 2, "frequency_cm-1": 54, "speed_km_per_s": 6.8, "lifetime_ps": 26, "percent_of_heat": 2.7}, {"branch": 3, "at": "q = (1/5, 1/5, 0)", "equivalent_wavevectors": 4, "frequency_cm-1": 71, "speed_km_per_s": 6.9, "lifetime_ps": 16, "percent_of_heat": 2.7}, {"branch": 2, "at": "q = (1/5, 0, 0)", "equivalent_wavevectors": 4, "frequency_cm-1": 28, "speed_km_per_s": 4.0, "lifetime_ps": 31, "percent_of_heat": 2.0}, {"branch": 1, "at": "q = (1/5, 0, 0)", "equivalent_wavevectors": 4, "frequency_cm-1": 25, "speed_km_per_s": 3.7, "lifetime_ps": 34, "percent_of_heat": 1.8}, {"branch": 3, "at": "q = (2/5, 1/5, 1/9)", "equivalent_wavevectors": 16, "frequency_cm-1": 116, "speed_km_per_s": 5.3, "lifetime_ps": 6.0, "percent_of_heat": 1.8}], "heat_capacity_weighted_anharmonic_linewidth_percent_of_frequency": 1.3, "cubic_forces_at_classical_thermal_displacements_percent_of_harmonic": 16, "four_phonon_percent_of_heat_carrying_phonons_scattering": 5, "tunnelling_percent_of_conductivity": 7}, "structure": {"cell": {"a": 9.644, "c": 4.891}, "sites": [["Mo", "4b", 0, 0.5, 0.25], ["Mo", "16k", 0.077, 0.224, 0], ["Si", "4a", 0, 0, 0.25], ["Si", "8h", 0.1672, 0.6672, 0]], "relaxed_in": "r²SCAN", "starting_structure": "a measured one from the Crystallography Open Database"}, "ground_state": {"method": "r²SCAN", "program": "dft", "energy_above_hull_meV_per_atom": 0, "magnetic_order": "none"}, "notes_on_the_results": {"notes": ["Its phonons live so long that scattering by electrons, which is left out, may well dominate. So the conductivity may be several times too high, and fall too fast with temperature.", "The conductivity would be 6% higher without four-phonon scattering, and 1% lower in the relaxation-time approximation.", "Our own correction for the longest sound waves, which phono3py's mesh samples poorly, gives 12% of the conductivity.", "A separate calculation of its harmonic spectrum, by frozen waves, found no imaginary mode at its own wavevectors."]}, "run_times": {"this_property": ["Drawing of randomly displaced supercells: 2 s on 4 vCPUs (AMD EPYC).", "r²SCAN single point, 72 runs: from 24 s (48 atoms, 3×3×3 k-mesh) to 7.2 min (80 atoms, 4×4×4 k-mesh) on 16 vCPUs, summing to 97 min.", "phono3py and FourPhonon, phonon Boltzmann transport with three-phonon scattering and randomly sampled four-phonon processes, after a fit of force constants to given forces (16 atoms, 450 three-phonon q-points): 2.5 min on 16 vCPUs (Intel Xeon).", "Together these used 27 vCPU-hours."]}}